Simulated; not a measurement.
{"formula": "HfSnO4", "space_group": "I-4m2", "property": "core-level binding energy in X-ray photoemission", "of": {"line": "Sn 3d5/2"}, "method": {"name": "HSE06 without the valence electrons' spin–orbit coupling, with a core electron taken out of one atom in a supercell of 54 atoms, and the valence electrons relaxed (ΔSCF)", "program": "dft", "known_error": "In our tests without moments, this calculation in HSE06 put 15 measured lines of elements past Ti too low by 0.4 to 2.8 eV, so only differences between one element's crystals should be set against measurements."}, "notes": ["The hole leaves the supercell charged. The DFT code adds 0.60 eV for its periodic images, with the electrons' permittivity of 3.8 that it gives in r²SCAN.", "Counted from the valence band's top, an energy tells as much of that top as of the atom's charge, and a spectrum that is counted from the Fermi level would lie higher.", "The energies are the calculation's own, with no measured line to set their scale. In the supercell, the DFT code's search for a lower state of the electrons was off. Satellites, vibrations and surfaces are left out.", "The remaining notes are on the crystal's structure and ground state.", "The gap in r²SCAN is typically 20 to 30% too narrow, by our tests."], "values": {"binding_energy_from_the_valence_band_top_eV": 480.73, "counted_from": "the valence band's top"}, "structure": {"cell": {"a": 3.962, "c": 10.615}, "sites": [["Hf", "2a", 0, 0, 0], ["Sn", "2c", 0, 0.5, 0.25], ["O", "4e", 0, 0, 0.202], ["O", "4f", 0, 0.5, 0.0521]], "relaxed_in": "r²SCAN", "starting_structure": "a calculated one from the Alexandria database"}, "ground_state": {"method": "r²SCAN", "program": "dft", "energy_above_hull_meV_per_atom": 75, "magnetic_order": "none"}, "notes_on_the_results": {"notes": ["The same calculation in plain r²SCAN gives 483.90 eV. Part of that difference is the core's own, and alike in all of the element's crystals.", "The energies include +0.08 eV, by which a finer search of the k-points moves their zero in the ground state's own functional.", "The remaining notes are on the crystal's structure and ground state.", "Another structure of this formula, one from Alexandria in space group I4_1md, lies 26 meV per atom below the crystal."]}, "run_times": {"this_property": ["HSE06 single point (6 atoms, 72 k-points): 11 s on 16 vCPUs (Intel Xeon).", "r²SCAN DFPT permittivity and Born charges with their ground state (6 atoms, 128 k-points, further k-points of its own for the field's response): 11 s on 4 vCPUs (Intel Xeon).", "pydefect, image-charge correction: 2 s on 4 vCPUs (Intel Xeon).", "HSE06 ΔSCF core-level binding energy from a ground state and a spin-polarised core-hole run (54 atoms, 2×2×2 k-mesh): 15 min on 16 vCPUs (Intel Xeon).", "r²SCAN single point (6 atoms, 72 k-points): 4 s on 4 vCPUs (Intel Xeon).", "r²SCAN ΔSCF core-level binding energy from a ground state and a spin-polarised core-hole run (54 atoms, 2×2×2 k-mesh): 37 s on 16 vCPUs (Intel Xeon).", "Together these used 4.1 vCPU-hours."]}}